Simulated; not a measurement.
{"formula": "K2LiMnCl6", "space_group": "P-3m1", "property": "magnetic ordering temperature, exchange couplings and magnons", "method": {"name": "r²SCAN linear response, with a classical Monte Carlo", "program": "The DFT code and UppASD 6.0.2", "known_error": "For each of ten metals of 3d elements in our tests, it gave too high an ordering temperature, by a factor of up to two, and for SrFeO₃ by four."}, "notes": ["These values belong to the calculated collinear order, which may well not be the real one, and another order would have others.", "The spins are turned slightly, with all the electrons free to relax, and the energy is mapped on E = −Σ J e·e over pairs of unit vectors, so a positive J favours parallel spins.", "The response is on a k-mesh of 486 points, with 112 empty bands and a smearing of 0.1 eV.", "The response leaves out the U with which the crystal was relaxed.", "The model leaves out anisotropy, which can hold a collinear order against a small gain.", "The Curie–Weiss temperature is much rougher than an ordering temperature, and can have the wrong sign where couplings compete.", "A coupling's neighbours are the number of such pairs that an atom of its first site has, on average.", "The remaining notes are on the crystal's structure and ground state.", "r²SCAN+U+rVV10 can choose the wrong magnetic order, or give one to a crystal that really has none."], "caution": "Some of these results are doubtful; see the notes after them.", "structure": {"cell": {"a": 6.769, "c": 5.953}, "sites": [["K", "2d", "1/3", "2/3", 0.2749], ["Li", "1a", 0, 0, 0], ["Mn", "1b", 0, 0, 0.5], ["Cl", "6i", 0.1654, 0.8346, 0.7369]], "relaxed_in": "r²SCAN+U+rVV10 (U = 1.7 eV on Mn)", "starting_structure": "a calculated one, made by putting other elements into a structure from the Materials Project or the Crystallography Open Database and relaxing it with the learned potential PET-OMat"}, "values": {"curie_temperature_K": null, "mean_field_temperature_K": null, "curie_weiss_temperature_K": 255, "model_keeps_the_order": false, "magnon_bandwidth_meV": null, "mean_spins_with_what_they_induce_μB": {"Mn": 3.99}, "chief_couplings": [{"pair": "Mn–Mn", "distance_Å": 5.95, "neighbours": 2, "J_meV": -0.25}, {"pair": "Mn–Mn", "distance_Å": 6.77, "neighbours": 6, "J_meV": 11.1}, {"pair": "Mn–Mn", "distance_Å": 9.01, "neighbours": 12, "J_meV": -0.02}]}, "ground_state": {"method": "r²SCAN+U+rVV10", "program": "dft", "energy_above_hull_meV_per_atom": 27, "magnetic_order": "ferromagnetic", "kind_of_order_is_decided_in_this_method": false}, "notes_on_the_results": {"notes": ["An oxide or a halide without a gap is often a false metal, whose couplings can be far from the real crystal's.", "In this calculation it is a metal.", "All of one atom's couplings add up to: Mn +65.9 meV. The model fades them out between 7 and 14 Å, and each sum is of the faded ones, though the chief couplings are given whole.", "Cooled in UppASD, the model ends in another collinear order, 0.69 meV per spin below this order. That gain is 2.1% of the cooled state's energy. In that state the Mn–Mn pairs at 5.95 Å that are parallel in this order have a mean cosine of −1.00, and the Mn–Mn pairs at 9.01 Å that are parallel in this order have a mean cosine of −1.00.", "In a classical Monte Carlo (UppASD) the cooled state orders at 148 K, against 260 K in mean field. Since that state isn't the collinear order that was calculated, neither of its temperatures is given as a value.", "The remaining notes are on the crystal's structure and ground state.", "The magnetic order is undecided, since the lowest states are too close to rank with confidence.", "The Mn ions lie on a symmetry axis and, by a rough count from the net moment, may have their d level partly filled. Uniform strains that split it led to no clearly lower state, but no run started from a Jahn–Teller distortion that alternates from ion to ion. So r²SCAN+U+rVV10 could have missed a gap that needs such a distortion, or an order of the orbitals or charges.", "The crystal comes out as a metal with its U, which suits insulators: a U favours moments, and an order of charges or orbitals that would open a gap can be missed."]}, "run_times": {"this_property": ["r²SCAN single point (10 atoms, 80 k-points, spin-polarised, light settings): 27 s on 4 vCPUs (Intel Xeon).", "r²SCAN single point with exchange couplings (10 atoms, 486 k-points, spin-polarised): 6.4 min on 16 vCPUs (Intel Xeon).", "UppASD, classical Heisenberg Monte Carlo temperature scan with the model's ground state (1 spin and 29 couplings per cell, supercells of some thousands of spins): 41 s on 16 vCPUs (AMD EPYC).", "Together these used 1.9 vCPU-hours."]}}